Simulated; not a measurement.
{"formula": "TlZnCrCl6", "space_group": "P312", "property": "band gap", "method": {"name": "HSE06, without phonons or spin–orbit coupling, but for the values that name the coupling", "program": "dft", "known_error": "In our tests on 44 magnetic insulators of 3d metals, HSE06 missed the measured gap, mostly an edge of absorption, by 0.7 eV on average, and was usually too wide."}, "notes": ["Whether the gap is direct is judged in the zone of the magnetic cell, which is twice as large as the crystal's primitive cell and folds its bands.", "Excitations within a partly filled d shell can absorb light far below this gap.", "That is with the moments along c, and is only an estimate, since a magnet's band edges may be other states in the two methods.", "The remaining notes are on the crystal's structure and ground state.", "r²SCAN+U+rVV10 can choose the wrong magnetic order, or give one to a crystal that really has none."], "values": {"band_gap_eV": 3.35, "gap_type": "indirect", "least_direct_gap_eV": 3.48, "band_gap_with_spin_orbit_eV": 3.31, "sizes_of_the_largest_moments_within_atomic_spheres_μB": {"Cr": 2.77}}, "structure": {"cell": {"a": 6.219, "c": 7.047}, "sites": [["Tl", "1a", 0, 0, 0], ["Zn", "1d", "1/3", "2/3", 0.5], ["Cr", "1f", "2/3", "1/3", 0.5], ["Cl", "6l", 0.3719, 0.0109, 0.3067]], "relaxed_in": "r²SCAN+U+rVV10 (U = 1 eV on Cr)", "starting_structure": "a calculated one from the Alexandria database"}, "ground_state": {"method": "r²SCAN+U+rVV10", "program": "dft", "energy_above_hull_meV_per_atom": 42, "band_gap_eV": 2.49, "band_gap_with_spin_orbit_eV": 2.45, "magnetic_order": "antiferromagnetic"}, "notes_on_the_results": {"notes": ["The gap with spin–orbit coupling is HSE06's, less the 0.04 eV that the coupling takes from the gap in r²SCAN+U+rVV10 on this structure."]}, "run_times": {"this_property": ["HSE06 single point with band energies (18 atoms, 24 k-points, bands at 5 k-points, spin-polarised): 2.1 min on 16 vCPUs (Intel Xeon)."]}}